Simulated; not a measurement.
{"formula": "Sr2Rh4Bi3Sb", "space_group": "P-4m2", "property": "plasma frequency and Fermi velocity", "method": {"name": "r²SCAN", "program": "The DFT code and BoltzTraP2 26.3.1", "known_error": "In our tests on 28 metals, its plasma frequencies missed the measured ones by 13% in the median and were mostly too high, most of all in the magnets Fe and FeSn, at 1.7 and 2.6 times the measured."}, "notes": ["BoltzTraP2 interpolated the bands from 795 irreducible k-points. The sums over the Fermi surface are at 300 K, without spin–orbit coupling. The plasma frequency is Drude's, unscreened. All electrons are taken to have one mean free path λ, which isn't calculated. Correlations that make electrons heavier are left out.", "These are the figures of the magnetic order that is given, and can change much with that order.", "The remaining notes are on the crystal's structure and ground state.", "The magnetic orders were compared without spin–orbit coupling, which is strong on Rh, and can change which is lowest."], "caution": "The crystal's structure or ground state is in some doubt; see the notes after the results.", "structure": {"cell": {"a": 4.692, "c": 10.743}, "sites": [["Sr", "2g", 0, 0.5, 0.2491], ["Rh", "1a", 0, 0, 0], ["Rh", "1b", 0.5, 0.5, 0], ["Rh", "2g", 0, 0.5, 0.6197], ["Bi", "1c", 0.5, 0.5, 0.5], ["Bi", "2g", 0, 0.5, 0.8711], ["Sb", "1d", 0, 0, 0.5]], "relaxed_in": "r²SCAN", "starting_structure": "a calculated one from the Alexandria database"}, "values": {"plasma_frequency_eV": 3.7, "rms_fermi_velocity_1e5_m_per_s": 4.92, "resistivity_times_mean_free_path_1e-16_ohm_m2": 18.5, "lowest_plasma_frequency_eV": 1.9, "highest_plasma_frequency_eV": 4.33, "resistivity_times_mean_free_path_along_best_axis_1e-16_ohm_m2": 13.4, "resistivity_times_mean_free_path_along_worst_axis_1e-16_ohm_m2": 75.7}, "ground_state": {"method": "r²SCAN", "program": "dft", "energy_above_hull_meV_per_atom": 34, "magnetic_order": "antiferromagnetic", "kind_of_order_is_decided_in_this_method": false}, "notes_on_the_results": {"notes": ["The plasma frequency is 4.33 eV in the ab plane and 1.90 along c, with a root mean square of 3.70. On their own k-mesh, these sums have 0.51 states per eV and atom at the Fermi level.", "The resistivity times λ is 13.4 × 10⁻¹⁶ Ω m² in the ab plane and 75.7 along c, with a harmonic mean of 18.5.", "The remaining notes are on the crystal's structure and ground state.", "The magnetic order is undecided, since the lowest states are too close to rank with confidence. DFT often gives a metal weak moments that the real one lacks, so this one's may not be real."]}, "run_times": {"this_property": ["r²SCAN single point with band energies, 11 runs (20 atoms, 256 k-points, spin-polarised): from 78 s (bands at 30 k-points) to 6.1 min (bands at 320 k-points) on 16 vCPUs (AMD EPYC), summing to 45 min.", "BoltzTraP2, band interpolation and Boltzmann transport, 5 runs (20 atoms): from 5 s (34 bands, 30 irreducible k-points) to 15 s (34 bands, 795 irreducible k-points) on 4 vCPUs (AMD EPYC), summing to 43 s.", "Together these used 12 vCPU-hours."]}}